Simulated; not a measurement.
{"formula": "Ac2BiScS6", "space_group": "P2_1/c", "property": "orbital make-up of the electronic states", "method": {"name": "r²SCAN+rVV10, with Löwdin's projections of the states", "program": "our DFT code", "known_error": "In our tests on 61 crystals, our DFT code and VASP agreed within 0.05 eV on a centre and 1 point on a share nine times in ten, but another choice of orbitals often changes a share by 10 to 60% of itself, and typically moves a centre by 0.1 eV, or by 0.3 for an early metal's d and 0.7 for a metal's p."}, "notes": ["Our DFT code projects the states on free atoms' orbitals, made orthogonal by Löwdin's method, and our own script averages over energy, so counts and shares are approximate.", "A shell's centre is the mean energy of the middle 80% of its filled states, over all its element's atoms, and its marks are the means around their 10% and 90% points. Its count includes its share of the bonds, so a formally empty shell has one too.", "Energies are from the valence-band top, and states are counted down to −12 eV, or −17 for Bi 6s, Bi 6p, Sc 3d, Ac 6d and S 3p. A shell may have gaps between its marks, so its centre is a mean and needn't be a level. Weight in a distant band can pull a mark far out, and the centre too.", "The shares of the highest filled and the lowest empty state are means over any states that are degenerate with them. Those within 0.3 eV can differ, since a flatter band nearby can outweigh that state.", "The rest of the states lies in shells that aren't named, such as most elements' outer s, or in no orbital, as between the atoms. Most metals' empty p shells aren't projected on, so their neighbours' counts and shares take in part of that weight.", "The d shells of Sc and Ac are wide enough to take in part of the neighbours' states, so their weight in the filled states can be too high.", "The f shell of Ac is empty in the free atom, so its count is mixed in from other states, and its weight in the filled states depends much on the projection.", "r²SCAN puts the empty f levels of Ac too low, so their share of the lowest empty states can be too high.", "These states are calculated without spin–orbit coupling, which would split Bi 6p.", "The remaining notes are on the crystal's structure and ground state.", "Without spin–orbit coupling, the gap in r²SCAN+rVV10 of a compound of Pb, Bi or Po can be far wider than the real one, as it is in PbTe and Bi₂Te₃.", "With spin–orbit coupling a gap in r²SCAN+rVV10 is usually too narrow, so it needn't be nearer the real one than the gap without."], "values": {"filled_shells": {"Bi 6s": {"electrons_per_atom": 1.9, "centre_eV": -9.57, "lower_mark_eV": -13.1, "upper_mark_eV": -1.0}, "Bi 6p": {"electrons_per_atom": 2.1, "centre_eV": null, "lower_mark_eV": null, "upper_mark_eV": -2.4}, "Sc 3d": {"electrons_per_atom": 1.6, "centre_eV": null, "lower_mark_eV": null, "upper_mark_eV": -1.2}, "Ac 6d": {"electrons_per_atom": 1.7, "centre_eV": null, "lower_mark_eV": null, "upper_mark_eV": -1.2}, "Ac 5f": {"electrons_per_atom": 0.5, "centre_eV": -3.19, "lower_mark_eV": -11.5, "upper_mark_eV": -0.8}, "S 3p": {"electrons_per_atom": 4.7, "centre_eV": -2.08, "lower_mark_eV": -3.9, "upper_mark_eV": -0.8}}, "shares_within_0.3_eV_of_the_valence_band_top_percent": {"S 3p": 77, "Bi 6s": 12, "Ac 6d": 4, "Ac 5f": 3, "Sc 3d": 1, "Bi 6p": 1, "the rest": 3}, "shares_within_0.3_eV_of_the_conduction_band_bottom_percent": {"Sc 3d": 44, "Bi 6p": 22, "Ac 6d": 15, "S 3p": 7, "Ac 5f": 3, "the rest": 9}, "shares_of_the_highest_filled_state_percent": {"S 3p": 81, "Bi 6s": 10, "Ac 6d": 2, "Ac 5f": 2, "the rest": 3}, "shares_of_the_lowest_empty_state_percent": {"Sc 3d": 47, "Bi 6p": 24, "Ac 6d": 15, "S 3p": 4, "Ac 5f": 2, "the rest": 8}}, "structure": {"cell": {"a": 6.818, "b": 7.496, "c": 12.054, "beta": 124.3}, "sites": [["Bi", "2a", 0, 0, 0], ["Sc", "2d", 0.5, 0, 0.5], ["Ac", "4e", 0.2169, 0.0923, 0.75], ["S", "4e", 0.1326, 0.1793, 0.443], ["S", "4e", 0.2707, 0.6982, 0.4381], ["S", "4e", 0.3845, 0.0381, 0.2605]], "relaxed_in": "r²SCAN+rVV10", "starting_structure": "a calculated one from the Alexandria database"}, "ground_state": {"method": "r²SCAN+rVV10", "program": "our DFT code", "energy_above_hull_meV_per_atom": 18, "magnetic_order": "none"}, "notes_on_the_results": {"notes": ["Part of Bi 6p lies far down, among the s bands, which pull its lower mark down to −12.0 eV, and can pull its centre too, which comes out at −4.79 eV, so neither is given as a value.", "Part of Sc 3d lies far down, among the s bands, which pull its lower mark down to −9.1 eV, and can pull its centre too, which comes out at −2.76 eV, so neither is given as a value.", "Part of Ac 6d lies far down, among the s bands, which pull its lower mark down to −12.0 eV, and can pull its centre too, which comes out at −4.11 eV, so neither is given as a value."]}, "run_times": {"this_property": ["Our DFT code, r²SCAN+rVV10 single point with density of states (20 atoms, 48 k-points, 384-point k-mesh for the density of states): 3.0 min on 16 vCPUs (Intel Xeon)."]}}